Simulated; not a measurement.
{"formula": "SrCaMn(PO4)2", "space_group": "P-1", "property": "effective masses", "method": {"name": "r²SCAN+U without spin–orbit coupling or phonons, as the bare bands' conductivity masses, averaged over each edge's carriers at 300 K", "program": "The DFT code and BoltzTraP2 26.3.1"}, "notes": ["A carrier's mass is the harmonic mean over directions.", "The distance to the next band is the least at one k-point, among the states within 0.1 eV of the edge.", "The moments are held in their order, which a real crystal may have lost at 300 K. Another order, even of nearly the same energy, can halve or double a heavy mass.", "Values are capped at 50 mₑ. A heavier mass is only rough, and the interpolation's noise can make it far too light.", "These masses can depend strongly on the U, and with the same U two codes differed by a quarter in one of our tests. Real carriers in such a crystal may hop as small polarons, which are left out.", "The remaining notes are on the crystal's structure and ground state.", "In our tests on oxides of divalent Mn or Ni, the gap in r²SCAN with a U was mostly too narrow, by up to 1.8 eV.", "r²SCAN+U can choose the wrong magnetic order, or give one to a crystal that really has none."], "caution": "Some of these results are doubtful; see the notes after them.", "structure": {"cell": {"a": 5.67, "b": 6.88, "c": 9.527, "alpha": 108.96, "beta": 101.29, "gamma": 98.74}, "sites": [["Sr", "2i", 0.2342, 0.1936, 0.4392], ["Ca", "2i", 0.4863, 0.5765, 0.8349], ["Mn", "2i", 0.1326, 0.8369, 0.0598], ["P", "2i", 0.1192, 0.5881, 0.2851], ["P", "2i", 0.3356, 0.0344, 0.7984], ["O", "2i", 0.0838, 0.427, 0.1194], ["O", "2i", 0.1096, 0.4545, 0.6574], ["O", "2i", 0.1222, 0.9639, 0.8654], ["O", "2i", 0.1682, 0.8094, 0.2779], ["O", "2i", 0.2358, 0.0049, 0.6312], ["O", "2i", 0.3517, 0.5542, 0.3815], ["O", "2i", 0.4653, 0.096, 0.1857], ["O", "2i", 0.4694, 0.2679, 0.9025]], "relaxed_in": "r²SCAN+U (U = 1.7 eV on Mn)", "starting_structure": "a calculated one from the Materials Project"}, "values": {"electron_mass_mₑ": 0.56, "electron_masses_by_direction_mₑ": {"at 11° from a": 0.5, "at 9° from c": 0.57, "at 13° from the normal to the ac plane": 0.61}, "electron_density_of_states_mass_mₑ": 0.55, "effective_density_of_conduction_states_at_300_K_per_cm3": 1e+19, "distance_to_the_next_conduction_band_of_its_spin_eV": 0.49, "hole_mass_mₑ": "over 50", "hole_masses_by_direction_mₑ": {"at 8° from b": 33, "at 10° from [111]": "over 50", "at 25° from a": "over 50"}, "hole_density_of_states_mass_mₑ": 15, "effective_density_of_valence_states_at_300_K_per_cm3": 1.5e+21, "distance_to_the_next_valence_band_of_its_spin_eV": 0.02}, "ground_state": {"method": "r²SCAN+U", "program": "dft", "energy_above_hull_meV_per_atom": 16, "magnetic_order": "antiferromagnetic"}, "notes_on_the_results": {"notes": ["Holes: 32.8 mₑ at 8° from b, 77 at 10° from [111] and 270 at 25° from a, with a harmonic mean of 64. Their density-of-states mass, with all bands and valleys, is 15.2 mₑ. At the edge's own wavevector, the next band of its spin lies 0.08 eV lower. Among the states within 0.1 eV of the edge, that vertical distance falls to about 0.02 eV.", "The magnetic cell is twice as large as the crystal's primitive cell. That folds the bands, so the next band can be the same one, brought from another wavevector."], "on_the_method": {"known_error": "We have no test on magnets or on bands as narrow as its holes', whose masses depend strongly on the functional and the U, and whose real carriers often hop as small polarons."}}, "run_times": {"this_property": ["r²SCAN+U single point with band energies, 7 runs (52 atoms, 72 k-points, spin-polarised): from 99 s (bands at 50 k-points) to 4.4 min (bands at 160 k-points) on 16 vCPUs (AMD EPYC), summing to 26 min.", "BoltzTraP2, band interpolation and Boltzmann transport (52 atoms, 10 bands, 410 irreducible k-points): 5 s on 4 vCPUs (Intel Xeon).", "Together these used 7.0 vCPU-hours."]}}